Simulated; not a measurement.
{"formula": "MgZnTeSe", "space_group": "R3m", "property": "point defect", "of": {"defect": "Li on Zn's site"}, "method": {"name": "r²SCAN+rVV10 supercell at one k-point, searched from several starting structures in PBEsol, corrected for its size, and set against HSE06's band edges", "program": "VASP 6.6.1, with our DFT code for the band edges and the permittivity, and pydefect 0.10.1 for the correction", "known_error": "Twenty-four acceptors' levels were 0.26 eV from measured ones on average, and mostly too deep; formation energies were 0.5 eV off for Schottky and Frenkel pairs, nearly all in halides, and a like calculation of neutral oxygen vacancies was 0.8 eV off."}, "notes": ["Charges from +1 to −1 were calculated, in a supercell of 48 atoms whose images lie 11.3 Å apart. There, at one mean-value k-point, away from Γ, VASP relaxed eight defect structures with PBEsol, and then, with r²SCAN+rVV10, the best at each charge that the defect held. A relaxation stops, often at its first step in the second functional, once it is predicted to gain under 4 meV more in the first or 8 meV in the second, and that gain is counted. One that runs out of steps may have up to 50 meV left. The size correction (after Kumagai and Oba) uses a static permittivity of 8.4.", "The remaining notes are on the crystal's structure and ground state.", "The gap in r²SCAN+rVV10 is typically 20 to 30% too narrow, by our tests.", "With spin–orbit coupling a gap in r²SCAN+rVV10 is usually too narrow, so it needn't be nearer the real one than the gap without."], "caution": "Some of these results are doubtful; see the notes after them.", "structure": {"cell": {"a": 4.263, "c": 20.817}, "sites": [["Mg", "3a", 0, 0, 0], ["Zn", "3a", 0, 0, 0.4881], ["Te", "3a", 0, 0, 0.8654], ["Se", "3a", 0, 0, 0.37]], "relaxed_in": "r²SCAN+rVV10", "starting_structure": "a calculated one, made by putting other elements into a structure from the Materials Project or the Crystallography Open Database and relaxing it with the learned potential PET-OMat"}, "values": {"host_band_gap_eV": 2.54, "stable_charges": [0, -1], "transition_levels": [{"charges": "0/-1", "above_valence_band_eV": 0.11, "below_conduction_band_eV": 2.43, "kind": "shallow acceptor"}], "formation_energy_with_fermi_level_at_valence_band_top_eV": {"0": 1.17, "-1": 1.28}, "formation_energy_with_fermi_level_in_mid_gap_eV": 0.01, "growth_for_these_energies": {"favours_the_defect": "most", "chemical_potentials_from_elements_at_0_K_eV": {"Li": -1.77, "Zn": -1.07}, "in_equilibrium_with": ["the phases into which the crystal would decompose, in its place", "elemental Te", "solid ZnTe from the Materials Project", "solid Li₂Te from the Materials Project"]}}, "ground_state": {"method": "r²SCAN+rVV10", "program": "our DFT code", "energy_above_hull_meV_per_atom": 38, "magnetic_order": "none"}, "notes_on_the_results": {"notes": ["Aligned by the mean electrostatic potential, HSE06's valence-band top lies 0.27 eV below r²SCAN+rVV10's, and its conduction-band bottom 0.10 eV above r²SCAN+rVV10's, whose gap is 2.16 eV with the supercell's settings. These values leave out spin–orbit coupling, which narrows the ground state's gap by 0.25 eV. Unless it is said below, a deep level stays put while those edges move, so its depth changes by that edge's shift.", "The level (0/−1) is shallow: no deeper state of its hole was found by a search that began in PBEsol, and a hydrogen-like model with a calculated band mass of 0.54 free-electron masses binds it by roughly 0.11 eV.", "At a charge of −1, it has 1 Se at 2.46 Å and 3 Te at 2.66 Å, where Zn had 1 Se at 2.46 Å and 3 Te at 2.63 Å.", "These energies put the crystal 38 meV per atom above its competing phases of other formulas, so it is taken as level with them, which narrows the chemical potentials' range or fixes them.", "With the Fermi level less than 1.26 eV below the conduction-band bottom its energy is below zero, so it would form until it had pushed the Fermi level back.", "Only the nearest neighbours are listed, so longer bonds may be left out. HSE06 often makes so wide a gap too narrow, by a few tenths of an eV or, in the widest, by over 2 eV, so levels may lie further from one edge or both than is given, and one just inside the true gap may be missed. The edges' error also passes into the formation energies of charged states, and of those with a shallow or localised carrier."]}, "run_times": {"this_property": ["Our DFT code, r²SCAN single point, 2 runs (4 atoms): 8 s (108 k-points) and 24 s (392 k-points) on 4 vCPUs.", "Our DFT code, r²SCAN single point with band energies, 2 runs (4 atoms, 108 k-points): 4 s (bands at 3 k-points) and 12 s (bands at 68 k-points) on 4 vCPUs (Intel Xeon).", "Our DFT code, HSE06 single point (4 atoms, 108 k-points): 14 s on 16 vCPUs (AMD EPYC).", "Our DFT code, r²SCAN single point with band energies (4 atoms, 196 k-points, bands at 4 k-points): 7 s on 4 vCPUs (AMD EPYC).", "Our DFT code, r²SCAN DFPT Γ-point phonons, permittivity and Born charges with their ground state (4 atoms, 196 k-points, further k-points of its own for the field's response): 57 s on 4 vCPUs (AMD EPYC).", "pydefect, finite-size charge corrections, 7 runs: 2 to 3 s each on 4 vCPUs (AMD EPYC), summing to 19 s.", "Its runs, timed or not, include those on the perfect crystal, and any on an element, but not those behind its hull of competing phases."]}}